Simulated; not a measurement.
{"formula": "Ca2MnWO6", "space_group": "P2_1/c", "property": "orbital make-up of the electronic states", "method": {"name": "r²SCAN+U (U = 1.7 eV on Mn and 3 eV on W), with Löwdin's projections of the states", "program": "our DFT code", "known_error": "In our tests on eleven compounds of Cr to Ni, VASP's U, which acts on other orbitals than our DFT code's, gave the d states 1 to 9 points more of the valence edge, in one made the lowest empty state another band's, and moved the d states' centre up by up to 0.4 eV and the anion's p down by up to 0.6 in the five where those were compared, while another choice of orbitals often changes a share by 10 to 60% of itself."}, "notes": ["Our DFT code projects the states on free atoms' orbitals, made orthogonal by Löwdin's method, and our own script averages over energy, so counts and shares are approximate.", "A shell's centre is the mean energy of the middle 80% of its filled states, over all its element's atoms, and its marks are the means around their 10% and 90% points. Its count includes its share of the bonds, so a formally empty shell has one too.", "What a shell has below the lowest energy that is counted, as in the 2s bands of N, O and F, is left out, so its count can be short.", "Energies are from the valence-band top, and states are counted down to −12 eV. A shell may have gaps between its marks, so its centre is a mean and needn't be a level. Weight in a distant band can pull a mark far out, and the centre too.", "The U lowers the filled states of the shell that it acts on and raises the empty ones, so these figures depend on its size.", "The shares of the highest filled and the lowest empty state are means over any states that are degenerate with them. Those within 0.3 eV can differ, since a flatter band nearby can outweigh that state.", "The rest of the states lies in shells that aren't named, such as most elements' outer s, or in no orbital, as between the atoms. Most metals' empty p shells aren't projected on, so their neighbours' counts and shares take in part of that weight.", "The empty d shell of Ca is projected on for the shares, and not for the counts.", "The d shell of Ca is wide enough to take in part of the neighbours' states, so its weight in the filled states can be too high.", "These states are calculated without spin–orbit coupling, which would split W 5d.", "The remaining notes are on the crystal's structure and ground state.", "In our tests on oxides of divalent Mn or Ni, the gap in r²SCAN with a U was mostly too narrow, by up to 1.8 eV.", "r²SCAN+U can choose the wrong magnetic order, or give one to a crystal that really has none."], "caution": "The crystal's structure or ground state is in some doubt; see the notes after the results.", "structure": {"cell": {"a": 5.446, "b": 5.668, "c": 9.487, "beta": 124.69}, "sites": [["Ca", "4e", 0.2319, 0.0572, 0.7468], ["Mn", "2a", 0, 0, 0], ["W", "2d", 0.5, 0, 0.5], ["O", "4e", 0.1656, 0.1862, 0.4521], ["O", "4e", 0.2611, 0.7186, 0.4415], ["O", "4e", 0.3673, 0.0386, 0.2651]], "relaxed_in": "r²SCAN+U (U = 1.7 eV on Mn and 3 eV on W)", "starting_structure": "a calculated one from the Materials Project"}, "values": {"filled_shells": {"Mn 3d": {"electrons_per_atom": 5.2, "centre_eV": -2.37, "lower_mark_eV": -5.0, "upper_mark_eV": -0.2}, "W 5d": {"electrons_per_atom": 3.0, "centre_eV": -5.56, "lower_mark_eV": -6.3, "upper_mark_eV": -3.8}, "O 2p": {"electrons_per_atom": 5.1, "centre_eV": -3.6, "lower_mark_eV": -5.9, "upper_mark_eV": -1.9}}, "shares_within_0.3_eV_of_the_valence_band_top_percent": {"Mn 3d": 52, "O 2p": 39, "W 5d": 3, "Ca 3d": 1, "the rest": 5}, "shares_within_0.3_eV_of_the_conduction_band_bottom_percent": {"W 5d": 61, "O 2p": 23, "Mn 3d": 5, "Ca 3d": 5, "the rest": 6}, "shares_of_the_highest_filled_state_percent": {"Mn 3d": 52, "O 2p": 42, "W 5d": 1, "Ca 3d": 1, "the rest": 5}, "shares_of_the_lowest_empty_state_percent": {"W 5d": 60, "O 2p": 20, "Mn 3d": 8, "Ca 3d": 4, "the rest": 7}}, "ground_state": {"method": "r²SCAN+U", "program": "our DFT code", "energy_above_hull_meV_per_atom": 0, "magnetic_order": "antiferromagnetic"}, "notes_on_the_results": {"notes": ["The remaining notes are on the crystal's structure and ground state.", "Learned potentials relaxed some other structures of this formula and put them higher, and DFT didn't calculate them, so one may still be lower."]}, "run_times": {"this_property": ["Our DFT code, r²SCAN+U single point with density of states, 2 runs (40 atoms, 45 k-points, 490-point k-mesh for the density of states, spin-polarised): 3.7 to 3.9 min each on 16 vCPUs (AMD EPYC).", "Of these, the runs added for the analysis of the shells (methods run: r²SCAN+U) used 59 vCPU-minutes.", "Of these, the runs added for the analysis of the band edges (methods run: r²SCAN+U) used 63 vCPU-minutes.", "A calculation may also rest on runs that weren't added for it."]}}